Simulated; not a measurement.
{"formula": "Y3Pd20P6", "space_group": "Fm-3m", "property": "surface energy and work function", "of": {"face": "(1 0 0)", "terminations": ["4 Pd, with 4 Pd at 0.70 Å and P at 1.49 Å beneath it as cut", "YPd4P4, with 4 Pd at 1.41 Å beneath it as cut"]}, "method": {"name": "r²SCAN on a slab", "program": "dft", "known_error": "In our r²SCAN tests, work functions were 0.2 eV too low on average and up to 0.7 (37 faces of 16 crystals), and five elements' mean surface energies within 21% of measurement; compounds' are untested."}, "notes": ["The surface stress is rough: in our test on one face of a metal, it went from 0.8 to 1.9 N/m with the mesh and the thickness.", "The cut breaks 26.9 Pd–Pd (2.81 to 3.02 Å), 16.2 Pd–P (2.37 to 2.48 Å), 10.8 Y–Pd (2.98 to 3.32 Å) and 1.3 Y–P (3.20 Å) bonds per nm², for the two new faces together.", "The slab's two sides differ, so its energy and stress are their means, and any pair of numbers is in the order of the terminations.", "The slab is bare and stoichiometric. A learned potential (PET-OMat) chose its cut and starting positions, from which r²SCAN relaxed it, with its middle held. A reconstruction may have been missed, and no other thickness was tried."], "values": {"mean_surface_energy_J_per_m2": 1.44, "work_function_eV": [4.68, 4.42], "mean_tensile_surface_stress_averaged_over_directions_N_per_m": 1.7, "outer_atoms_move_out_from_slab_middle_A": [{"Pd": -0.19}, {"P": -0.02, "Pd": -0.24, "Y": 0.01}]}, "structure": {"cell": {"a": 12.187}, "sites": [["Y", "4a", 0, 0, 0], ["Y", "8c", 0.25, 0.25, 0.25], ["Pd", "32f", 0.3846, 0.3846, 0.3846], ["Pd", "48h", 0, 0.1729, 0.1729], ["P", "24e", 0.2627, 0, 0]], "relaxed_in": "r²SCAN", "starting_structure": "a calculated one from the Materials Cloud three-dimensional crystals database, as copied in the data set Massive Atomic Diversity", "slab": {"atoms": 58, "thickness_A": 12.2, "surface_cell": {"a": 8.62, "b": 8.62, "gamma": 90.0}}}, "ground_state": {"method": "r²SCAN", "program": "dft", "energy_above_hull_meV_per_atom": 0, "magnetic_order": "none"}, "notes_on_the_results": {"notes": ["Another cut of this face gives 1.52 J/m², as the mean of its two sides."]}, "run_times": {"this_property": ["The learned potential PET-OMat, first guess at the structure, which DFT may not use (29 atoms): 14 s on 4 vCPUs (Intel Xeon).", "The learned potential PET-OMat, screening and relaxations of candidate slabs, 4 runs: from 44 s (at most 112 atoms, 1 face) to 1.9 min (at most 137 atoms, 2 faces) on 16 vCPUs, summing to 5.7 min.", "r²SCAN relaxation in a fixed cell, 4 runs (cell with vacuum): from 31 s (58 atoms, 25 k-points, 5 steps) to 3.7 min (58 atoms, 25 k-points, 9 steps) on 16 vCPUs, summing to 6.4 min.", "r²SCAN single point, 7 runs: from 30 s (58 atoms, 49 k-points, cell with vacuum) to 2.0 min (29 atoms, 560 k-points) on 16 vCPUs (AMD EPYC), summing to 9.6 min.", "Together these used 5.8 vCPU-hours.", "These runs were for 4 cuts of its faces together."]}}